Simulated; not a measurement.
{"formula": "Ba8Sn4S15", "space_group": "Pca2_1", "property": "a calculation that gave no result", "of": "relaxed structure and ground state", "method": {"name": "AM05", "program": "VASP 6.6.1", "in_general": "The crystal is relaxed with density functional theory in VASP, a plane-wave PAW code, using AM05, a GGA functional, with spin. DFT starts from a learned potential's guess (PET-MAD or PET-OMat) where that lies near the starting structure, and from the starting structure too where the guess goes far. A few collinear magnetic orders are tried wherever a moment survives, and the relaxation keeps the starting symmetry unless such an order lowers it. All this is at 0 K, for perfectly ordered crystals, without zero-point energy, spin–orbit coupling, a Hubbard U or long-range dispersion forces. VASP gives the energies, forces and stresses, and our own optimiser moves the atoms and the cell, with the stress corrected for the finite cutoff."}, "notes": ["Its times may leave out other runs that it had begun."], "structure": {"relaxed_in": null, "starting_structure": "a measured one from the Crystallography Open Database", "before_relaxation": {"space_group": "Pca2_1", "cell": {"a": 28.715, "b": 8.508, "c": 25.367}, "sites": [["Ba", "4a", 0.0126, 0.155, 0], ["Ba", "4a", 0.0182, 0.5545, 0.1428], ["Ba", "4a", 0.0201, 0.0617, 0.3128], ["Ba", "4a", 0.0239, 0.3533, 0.4631], ["Ba", "4a", 0.1069, 0.7438, 0.3759], ["Ba", "4a", 0.1172, 0.7947, 0.7213], ["Ba", "4a", 0.1237, 0.4208, 0.9069], ["Ba", "4a", 0.1281, 0.292, 0.7212], ["Ba", "4a", 0.1313, 0.9082, 0.1941], ["Ba", "4a", 0.1314, 0.9448, 0.5412], ["Ba", "4a", 0.1374, 0.394, 0.2546], ["Ba", "4a", 0.1377, 0.7536, 0.0368], ["Ba", "4a", 0.2237, 0.5648, 0.4554], ["Ba", "4a", 0.225, 0.084, 0.9904], ["Ba", "4a", 0.242, 0.4481, 0.1246], ["Ba", "4a", 0.248, 0.9487, 0.3218], ["Sn", "4a", 0.0038, 0.0591, 0.1528], ["Sn", "4a", 0.0069, 0.5638, 0.306], ["Sn", "4a", 0.1179, 0.3267, 0.0725], ["Sn", "4a", 0.122, 0.9118, 0.8902], ["Sn", "4a", 0.1266, 0.4293, 0.5622], ["Sn", "4a", 0.1437, 0.1656, 0.403], ["Sn", "4a", 0.2374, 0.4333, 0.8101], ["Sn", "4a", 0.2435, 0.9207, 0.6379], ["S", "4a", 0.019, 0.2703, 0.8754], ["S", "4a", 0.0418, 0.0651, 0.7185], ["S", "4a", 0.0433, 0.7652, 0.6038], ["S", "4a", 0.0449, 0.5318, 0.7425], ["S", "4a", 0.049, 0.8962, 0.0959], ["S", "4a", 0.0572, 0.7427, 0.8804], ["S", "4a", 0.0585, 0.493, 0.0175], ["S", "4a", 0.0601, 0.207, 0.201], ["S", "4a", 0.0618, 0.3917, 0.348], ["S", "4a", 0.0639, 0.257, 0.5784], ["S", "4a", 0.0655, 0.0273, 0.4373], ["S", "4a", 0.0646, 0.71, 0.2578], ["S", "4a", 0.1063, 0.6027, 0.4906], ["S", "4a", 0.114, 0.0793, 0.9661], ["S", "4a", 0.1334, 0.5503, 0.1401], ["S", "4a", 0.1372, 0.0476, 0.3097], ["S", "4a", 0.143, 0.0451, 0.8121], ["S", "4a", 0.154, 0.5554, 0.6393], ["S", "4a", 0.1642, 0.5537, 0.7987], ["S", "4a", 0.1698, 0.037, 0.6505], ["S", "4a", 0.1839, 0.4257, 0.015], ["S", "4a", 0.1883, 0.7699, 0.9224], ["S", "4a", 0.1893, 0.9266, 0.4327], ["S", "4a", 0.1919, 0.2851, 0.5299], ["S", "4a", 0.1932, 0.0919, 0.1142], ["S", "4a", 0.199, 0.6047, 0.3312], ["S", "4a", 0.2326, 0.2789, 0.8884], ["S", "4a", 0.235, 0.7611, 0.2101], ["S", "4a", 0.2425, 0.7746, 0.5566], ["S", "4a", 0.2443, 0.267, 0.2382]]}}, "notes_on_the_results": {"notes": ["It was stopped before it finished."]}, "run_times": {"this_calculation": ["The learned potential PET-MAD, first guess at the structure, which DFT may not use (216 atoms): 28 s on 4 vCPUs (Intel Xeon).", "VASP, AM05 single point (216 atoms, 3 k-points, spin-polarised, light settings): 4.3 h on 32 vCPUs (AMD EPYC).", "The learned potential PET-OMat, finite-difference Hessian to precondition DFT's relaxation (216 atoms): 1.8 min on 4 vCPUs (Intel Xeon).", "VASP, AM05 relaxation, unfinished (216 atoms, 3 k-points): 5.0 h on 32 vCPUs (Intel Xeon).", "Together these used 297 vCPU-hours."]}}